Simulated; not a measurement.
{"formula": "NaCa2Si3O8(OH)", "space_group": "P-1", "property": "point defect", "of": {"defect": "Si vacancy", "site": ["Si", "2i", 0.1536, 0.5466, 0.784]}, "method": {"name": "HSE06 supercell at one k-point, with the atoms held where r²SCAN left them after a search in PBEsol, and corrected for its size", "program": "VASP 6.6.1, with our DFT code for the band gap and the permittivities, and pydefect 0.10.1 for the correction"}, "notes": ["At a charge of −2 or above, the vacancy's holes can bond the anions around it in many ways. So further starting structures brought those anions together, or moved one towards the empty site. The most promising new structures, if any, were also relaxed in r²SCAN, and count where it finds them clearly lower. A still lower one isn't ruled out.", "The remaining notes are on the crystal's structure and ground state.", "The gap in r²SCAN is typically 20 to 30% too narrow, by our tests."], "caution": "Some of these results are doubtful; see the notes after them.", "values": {"host_band_gap_eV": 6.76, "stable_charges": [2, 1, 0, -1, -2, -4], "transition_levels": [{"charges": "+2/+1", "above_valence_band_eV": 1.58, "below_conduction_band_eV": 5.18}, {"charges": "+1/0", "above_valence_band_eV": 1.66, "below_conduction_band_eV": 5.1}, {"charges": "0/-1", "above_valence_band_eV": 2.5, "below_conduction_band_eV": 4.26}, {"charges": "-1/-2", "above_valence_band_eV": 3.17, "below_conduction_band_eV": 3.59}, {"charges": "-2/-4", "above_valence_band_eV": 4.23, "below_conduction_band_eV": 2.53}]}, "structure": {"cell": {"a": 7.027, "b": 7.033, "c": 7.971, "alpha": 102.44, "beta": 95.27, "gamma": 90.71}, "sites": [["Na", "2i", 0.1579, 0.2444, 0.4459], ["Ca", "2i", 0.3572, 0.9049, 0.1441], ["Ca", "2i", 0.3588, 0.4159, 0.1528], ["H", "2i", 0.032, 0.1354, 0.1639], ["Si", "2i", 0.1536, 0.5466, 0.784], ["Si", "2i", 0.1637, 0.0989, 0.7797], ["Si", "2i", 0.3552, 0.7645, 0.5486], ["O", "2i", 0.0405, 0.9946, 0.1858], ["O", "2i", 0.0431, 0.3464, 0.1808], ["O", "2i", 0.1137, 0.3085, 0.7346], ["O", "2i", 0.2256, 0.5895, 0.6022], ["O", "2i", 0.2263, 0.9644, 0.5986], ["O", "2i", 0.3224, 0.6038, 0.9388], ["O", "2i", 0.3267, 0.1125, 0.936], ["O", "2i", 0.3746, 0.7132, 0.3458], ["O", "2i", 0.4461, 0.2028, 0.3296]], "relaxed_in": "r²SCAN", "starting_structure": "a measured one from the Crystallography Open Database"}, "ground_state": {"method": "r²SCAN", "program": "our DFT code", "energy_above_hull_meV_per_atom": 0, "magnetic_order": "none"}, "notes_on_the_results": {"notes": ["Charges from +2 to −4 were calculated, in a supercell of 96 atoms whose images lie 10.0 Å apart. There, at one mean-value k-point, away from Γ, VASP relaxed 64 defect structures with PBEsol, and then, with r²SCAN, the best at each charge that the defect held. A relaxation stops, often at its first step in the second functional, once it is predicted to gain under 4 meV more in the first or 8 meV in the second, and that gain is counted. One that runs out of steps may have up to 50 meV left. The size correction (after Kumagai and Oba) uses a static permittivity of 5.9 to 8.0 by axis. Of three sites it is on the one that is lowest at a charge of −4, by 1.08 and 2.53 eV in PBEsol. Its other charges were started only there, and on another site its levels may differ.", "VASP then ran HSE06 on seven of the defect's structures and on the perfect cell, with the atoms held. Those are the states that were stable in r²SCAN or might become so, and the hybrid hasn't tested any other charge. The valence-band top is the perfect cell's highest level, moved by r²SCAN's step from its k-point to the true top, and the gap of 6.8 eV is HSE06's by our DFT code.", "As the Fermi level rises through the gap, the defect's charge goes from +2 to +1, then 0, then −1, then −2, then −4. (+2/+1) lies 1.58 eV above the valence-band top and 5.18 eV below the conduction-band bottom. (+1/0) lies 1.66 eV above the valence-band top and 5.10 eV below the conduction-band bottom. (0/−1) lies 2.50 eV above the valence-band top and 4.26 eV below the conduction-band bottom. (−1/−2) lies 3.17 eV above the valence-band top and 3.59 eV below the conduction-band bottom. (−2/−4) lies 4.23 eV above the valence-band top and 2.53 eV below the conduction-band bottom. It takes more than one electron at once (negative U), and there the charge −3 lies 0.32 eV higher.", "Counting from the valence-band top, the study from r²SCAN's energies, in the same gap, has (+2/+1) at 1.26 eV; (+1/0) at 1.84 eV; (0/−1) at 2.31 eV; (−1/−2) at 3.23 eV; (−2/−4) at 4.13 eV.", "At a charge of −4, one Na atom nearby moves 2.9 Å, into the empty site, and then has 4 O at 2.14 to 2.27 Å and 1 H at 2.21 Å. At a charge of −2, one Ca atom nearby moves 1.7 Å towards the site, and then has 5 O at 2.28 to 2.38 Å, and two O have formed a bond of 1.47 Å. At a charge of −1, with one unpaired electron and 91% of the atoms' spin on two O, one H atom nearby moves 3.0 Å, into the empty site, and then has 1 O at 0.98 Å, and two O have formed a bond of 1.37 Å. At a charge of 0, one O atom nearby moves 1.7 Å, into the empty site, and then has 2 O at 1.42 to 1.51 Å. At a charge of +1, with one unpaired electron and 80% of the atoms' spin on two O, one O atom nearby moves 1.7 Å, into the empty site, and then has 2 O at 1.35 to 1.50 Å.", "At a charge of −1, HSE06 leaves a force of 1.4 eV/Å, net of any in the perfect cell, on an atom, so that state might gain up to some tenths of an eV by relaxing.", "At a charge of −4 it has in effect become Na on Si's site beside a vacancy of Na. No barrier to that change was calculated, so a plain vacancy may persist, with other levels. Only the nearest neighbours are listed, so longer bonds may be left out.", "The charge +1 is stable by only 0.04 eV, which is within this method's error, so it may not be stable at all. In the study in r²SCAN, the last hole at a charge of +2 is bound hardly more deeply, if at all, than one that traps itself in the perfect crystal, which gains 1.15 eV with its self-interaction avoided. So it may belong or pass to the host, and that charge may not be stable. HSE06 often makes so wide a gap too narrow, by a few tenths of an eV or, in the widest, by over 2 eV, so levels may lie further from one edge or both than is given, and one just inside the true gap may be missed."], "on_the_method": {"known_error": "This sort of defect wasn't checked systematically, but donors' levels deeper than 0.1 eV were 0.3 eV from measured ones on average, and anion vacancies' 0.5 eV."}}, "run_times": {"this_property": ["Our DFT code, r²SCAN single point (32 atoms, 24 k-points): 13 s on 4 vCPUs (Intel Xeon 6975P-C).", "Our DFT code, HSE06 single point with band energies (32 atoms, 18 k-points, bands at 3 k-points): 2.7 min on 16 vCPUs (AMD EPYC).", "Our DFT code, r²SCAN single point with band energies (32 atoms, 48 k-points, bands at 4 k-points): 10 s on 16 vCPUs (AMD EPYC).", "Our DFT code, r²SCAN DFPT Γ-point phonons, permittivity and Born charges with their ground state (32 atoms, 24 k-points, further k-points of its own for the field's response): 69 s on 16 vCPUs (AMD EPYC).", "pydefect, finite-size charge corrections, 62 runs: 2 to 4 s each on 4 vCPUs (AMD EPYC), summing to 2.8 min.", "Its runs, timed or not, include those on the perfect crystal, and the semilocal search for the defect's structures."]}}